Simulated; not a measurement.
{"formula": "Zr4Fe7Ge6", "space_group": "Im-3m", "property": "altermagnetism and spin splitting", "method": {"name": "r²SCAN", "program": "dft", "known_error": "Its classing of a given order agreed with a second analysis for all 137 antiferromagnets in our tests, so it is as sure as the calculated order and structure."}, "notes": ["The remaining notes are on the crystal's structure and ground state.", "r²SCAN puts the magnetic metals Cr, Fe and Co too low in energy beside many of their compounds, so one that has been made can seem unstable, most of all where that element is among its competing phases.", "r²SCAN can give a metal moments that are too large, or that the real one lacks, and can choose the wrong order."], "caution": "The crystal's structure or ground state is in some doubt; see the notes after the results.", "structure": {"cell": {"a": 8.007}, "sites": [["Zr", "8c", 0.25, 0.25, 0.25], ["Fe", "2a", 0, 0, 0], ["Fe", "12d", 0.25, 0, 0.5], ["Ge", "12e", 0.3158, 0, 0]], "relaxed_in": "r²SCAN", "starting_structure": "a calculated one from the Alexandria database"}, "values": {"is_altermagnet": false, "largest_spin_moment_within_a_sphere_μB": 2.53}, "ground_state": {"method": "r²SCAN", "program": "dft", "energy_above_hull_meV_per_atom": 71, "magnetic_order": "antiferromagnetic"}, "notes_on_the_results": {"notes": ["In the calculated order, spins are opposed in 1/3 of the Fe2–Fe2 pairs at 2.83 Å and in none at 4.00 Å. An element's sites are numbered as they come in the structure. The real crystal's pattern can be another.", "It isn't an altermagnet, since a translation takes one spin's atoms to the other's, which makes the two spins' bands the same at every k-point. None of the orders that were searched is one.", "The remaining notes are on the crystal's structure and ground state.", "A non-collinear magnetic order, of which none was calculated, is likely to be lower.", "In its magnetic order, a distortion strains the crystal by up to 0.4% and shifts atoms by up to 0.01 Å, which is averaged out in the structure that is given."]}}